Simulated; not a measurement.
{"formula": "Ca2MnAl2Si3O12(OH)", "space_group": "P2_1/m", "property": "surface energy and band edges", "of": {"face": "(1 0 0)", "termination": "Ca, with O at 0.68 Å, O at 1.01 Å and O at 1.65 Å beneath it as cut"}, "method": {"name": "r²SCAN+U (U = 1.7 eV on Mn) on a slab, with HSE06 for the band edges that are marked so", "program": "dft", "known_error": "Magnets with a gap are untested, and on ten faces of other crystals ionisation energies were on average 0.8 eV too low in r²SCAN and 0.4 eV off in HSE06, and up to 1.7 and 1.1 too low. No slab in those tests had a U."}, "notes": ["The slab was started in the crystal's magnetic order, and no other was tried at the face.", "The band edges are the crystal's own, and leave out the face's states in the gap.", "The moments are sizes, for each element's outermost atoms, however deep those lie. Each is within a sphere whose radius is about 0.4 of its atom's shortest bond, so a change in that bond at the face changes the value by that alone.", "The cut isn't flat, but goes round some atoms.", "The slab is bare and stoichiometric. A learned potential (PET-OMat) chose its cut and starting positions, from which r²SCAN+U relaxed it, with its middle held. A reconstruction may have been missed.", "The remaining notes are on the crystal's structure and ground state.", "In our tests on oxides, the gap in r²SCAN with a U missed measured ones by 0.5 eV on average, and was about as often too wide as too narrow.", "r²SCAN+U can choose the wrong magnetic order, or give one to a crystal that really has none."], "caution": "Some of these results are doubtful; see the notes after them.", "values": {"surface_energy_J_per_m2": 1.49, "ionisation_energy_eV": 5.37, "electron_affinity_eV": 3.38, "ionisation_energy_hse06_eV": 6.21, "electron_affinity_hse06_eV": 2.74, "gap_at_face_eV": 0.77, "empty_surface_states_below_conduction_bottom_eV": 1.22, "tensile_surface_stress_averaged_over_directions_N_per_m": 2.8, "outer_atoms_move_out_from_slab_middle_A": {"Ca": -0.6}, "moment_within_spheres_of_topmost_atoms_μB": {"Mn": 3.31}, "their_moment_within_spheres_in_the_crystal_μB": {"Mn": 3.31}}, "structure": {"cell": {"a": 8.834, "b": 5.698, "c": 10.131, "beta": 115.55}, "sites": [["Ca", "2e", 0.2473, 0.25, 0.3482], ["Ca", "2e", 0.4034, 0.25, 0.0713], ["Mn", "2e", 0.2959, 0.25, 0.7219], ["Al", "2a", 0, 0, 0], ["Al", "2c", 0, 0, 0.5], ["H", "2e", 0.0605, 0.25, 0.83], ["Si", "2e", 0.6602, 0.25, 0.4547], ["Si", "2e", 0.6833, 0.25, 0.7734], ["Si", "2e", 0.8138, 0.25, 0.1806], ["O", "2e", 0.0604, 0.25, 0.6322], ["O", "2e", 0.0891, 0.25, 0.934], ["O", "2e", 0.4882, 0.25, 0.3139], ["O", "2e", 0.5295, 0.25, 0.8178], ["O", "2e", 0.6104, 0.25, 0.5941], ["O", "2e", 0.9312, 0.25, 0.0915], ["O", "2e", 0.9554, 0.25, 0.3554], ["O", "4f", 0.2025, 0.5177, 0.1652], ["O", "4f", 0.2295, 0.5102, 0.5316], ["O", "4f", 0.3079, 0.5218, 0.8575]], "relaxed_in": "r²SCAN+U (U = 1.7 eV on Mn)", "starting_structure": "a calculated one from the Materials Project", "slab": {"atoms": 264, "thickness_A": 23.9, "surface_cell": {"a": 10.13, "b": 11.4, "gamma": 90.0}}}, "ground_state": {"method": "r²SCAN+U", "program": "dft", "energy_above_hull_meV_per_atom": 0, "magnetic_order": "antiferromagnetic"}, "notes_on_the_results": {"notes": ["In HSE06 the crystal and the slab may have their open shells in different states, so its band edges are less sure.", "The cut breaks 20.8 Ca–O (2.30 to 2.80 Å) and 3.5 Mn–O (1.86 Å) bonds per nm², besides 10.4 Ca–O (3.03 to 3.10 Å) contacts, for the two new faces together.", "In the slab's middle, the orbitals that have a U started from the crystal's own filling. Near its faces they went on from a thinner slab's, which had started from that too. The free atoms were slightly shaken. Some or all of the outer Mn ions ended in another filling than the crystal's. The outer ions' other fillings weren't searched, and one may lie lower.", "Another cut of this face, which the learned potential puts about as low or lower, wasn't calculated to the end or failed a check."]}, "run_times": {"this_property": ["The learned potential PET-OMat, first guess at the structure, which DFT may not use (88 atoms): 20 s on 4 vCPUs (Intel Xeon).", "The learned potential PET-OMat, screening and relaxations of candidate slabs, 6 runs: from 14 s (at most 96 atoms) to 24 min (at most 200 atoms, 4 faces) on 16 vCPUs, summing to 56 min.", "r²SCAN+U relaxation in a fixed cell, 13 runs (spin-polarised): from 2.0 min (88 atoms, 16 k-points, 7 steps) to 16 min (264 atoms, 6 k-points, cell with vacuum, 8 steps) on 16 vCPUs, summing to 95 min.", "r²SCAN+U relaxation in a fixed cell (176 atoms, 16 k-points, spin-polarised, cell with vacuum, 5 steps): 12 min on 32 vCPUs (Intel Xeon).", "r²SCAN+U single point, 19 runs (spin-polarised): from 29 s (88 atoms, 18 k-points) to 21 min (264 atoms, 9 k-points, cell with vacuum) on 16 vCPUs, summing to 1.7 h.", "r²SCAN+U single point with band energies, 5 runs (spin-polarised): from 24 s (88 atoms, 8 k-points, bands at 1 k-point) to 33 min (264 atoms, 9 k-points, bands at 14 k-points, cell with vacuum) on 16 vCPUs (AMD EPYC), summing to 81 min.", "HSE06 single point with band energies (88 atoms, 6 k-points, bands at 3 k-points, spin-polarised): 2.3 min on 32 vCPUs (Intel Xeon).", "HSE06 single point, 4 runs (176 atoms, 4 k-points, spin-polarised, cell with vacuum): 2.8 to 7.6 h each on 32 vCPUs, summing to 22 h.", "Together these used 799 vCPU-hours.", "These runs were for 5 cuts of its faces together."]}}